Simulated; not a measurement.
{"formula": "La4IrPd2", "space_group": "C2/m", "property": "optical response and colour of a metal", "method": {"name": "r²SCAN", "program": "dft", "known_error": "In our tests on 21 metals, its reflectance near 633 nm missed the measured one by 4 percentage points in the median, but by 19 to 28 in copper, TiN and AuAl₂, and in an earlier test by 38 in VN."}, "notes": ["The spectrum is that of independent particles, without local fields or spin–orbit coupling. The free electrons' damping isn't calculated, but taken as 0.1 eV. The transitions between bands are smeared by 0.1 eV, and their lifetimes, which would smooth peaks and dips, are left out.", "A reflectance is a flat surface's at normal incidence, and the colour is that of its mirror reflection in daylight. They and ε are means over polarisations. The film is free-standing and has that mean ε, and the sunlight is AM1.5G. The sphere is far smaller than the wavelength, and a value for a range is a mean over photon energy. The dip is the lowest clear local minimum from 390 to 750 nm, and its place is only rough.", "r²SCAN misplaces the f levels of La, so the transitions from or to them are unreliable.", "The lowest plasmon is taken as the first energy at which ε₁ rises through zero with an ε₂ under 2, or under 5 if that zero is sharp. The strongest peak of energy loss can lie far higher. Over 8 eV ε₁ often grazes zero, so the plasmon can be many eV wide, and another zero could have counted. Its energy hasn't been tested against measurement."], "values": {"unscreened_plasma_energy_of_free_electrons_eV": 3.03, "least_unscreened_plasma_energy_over_polarisations_eV": 2.57, "polarisation_of_plasmon_and_onset": "in the direction in which the crystal conducts best", "lowest_plasmon_eV": 10.98, "interband_onset_eV": null, "reflectance_percent": {"450 nm": 42, "550 nm": 48, "633 nm": 50, "650 nm": 51}, "permittivity_at_633_nm": {"ε1": -0.16, "ε2": 16}, "dip_in_reflectance": {"wavelength_nm": 470, "reflectance_percent": 41}, "interband_ε2": {"0.5 eV": 63, "0.75 eV": 35, "1 eV": 28, "1.25 eV": 22, "1.5 eV": 21, "2 eV": 16, "3 eV": 12, "5 eV": 8.0}, "plasmonic_quality_−ε1/ε2_at_633_nm": 0.01, "colour_CIELAB": {"L*": 75, "a*": 1, "b*": 6, "C*": 6}, "sunlight_absorbed_by_an_opaque_piece_percent": 46, "daylight_through_a_10_nm_film_percent": 32, "width_of_hyperbolic_range_eV": 0.0, "absorption_of_a_small_sphere_in_water_um2_per_um3": {"400 to 700 nm": 17, "700 to 1350 nm": 6.5}, "mean_interband_ε2_from_800_to_2500_nm": 31}, "structure": {"cell": {"a": 14.804, "b": 4.494, "c": 6.284, "beta": 105.85}, "sites": [["La", "4i", 0.1524, 0, 0.8008], ["La", "4i", 0.4098, 0, 0.7263], ["Ir", "2a", 0, 0, 0], ["Pd", "4i", 0.2334, 0, 0.3219]], "relaxed_in": "r²SCAN", "starting_structure": "a calculated one from the Alexandria database"}, "ground_state": {"method": "r²SCAN", "program": "dft", "energy_above_hull_meV_per_atom": 57, "magnetic_order": "none"}, "notes_on_the_results": {"notes": ["The free electrons' plasma energy is 3.03 eV (3.6 along b, 2.9 perpendicular to the bc plane and 2.6 along c). The plasmon is given for light polarised in the direction in which the crystal conducts best. That polarisation's ε₁ first rises through zero at 1.82 eV, but with an ε₂ of 11 that is too damped to count as a plasmon. The lowest zero that is sharp, or has little loss, is the plasmon at 10.98 eV.", "For light polarised in the direction in which the crystal conducts best, the ε₂ of the transitions between bands is already over 1 at 0.3 eV, the lowest energy that is looked at, so no onset is given. A clear window, in which it stays under 1 just above the plasmon, is looked for only where the plasmon lies under 5 eV.", "At 633 nm, by axis, ε is −3.1 + 16i at 39° from c, 0.78 + 20i at 23° from a and 1.8 + 12i along b. Depending on the polarisation, the reflectance runs from 43 to 54%, a contrast of 11 points.", "The absorption of a small sphere of it in water has no strong, clear peak between 0.5 and 5 eV, but rises to 66 μm² per μm³ by 5 eV. The sphere's plasmon needs ε₁ near −3.5 and a small ε₂.", "From 0.71 eV to 2.59 eV, ε₁ is negative for one polarisation and positive for another, and that is the widest of several such stretches. But to count as hyperbolic it has to be larger in size than ε₂ in both, and no such range is 0.05 eV wide. Within that stretch it comes nearest at 1.32 eV, where ε is −7.0 + 16i along b and 6.9 + 24i perpendicular to the ab plane."]}, "run_times": {"this_property": ["r²SCAN single point with independent-particle optics (7 atoms, 336 k-points, 168 bands, k·p interpolation between the k-points): 3.0 min on 4 vCPUs (AMD EPYC)."]}}